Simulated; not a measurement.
{"formula": "Tl8S3I2", "space_group": "C2/m", "property": "Bader charges", "method": {"name": "r²SCAN+rVV10, with Bader's analysis of the density", "program": "our DFT code", "known_error": "In our tests on over 100 crystals, our DFT code's and VASP's mean charges of an element differed by 0.01 e in the median, and by about 0.3 e at most, in perchlorates, where our DFT code's match a calculation with all the electrons."}, "notes": ["Sites are numbered by element in the order of the structure's list, and are given only where an element's atoms differ by 0.05 e or more.", "A Bader charge is not an oxidation state: in a salt it's usually smaller, and in an alloy it also counts how the atoms share the space.", "Our own script averages the atoms' charges, and gives any maximum of the density on a bond between two like atoms of a non-metal or metalloid to those atoms.", "The values leave out spin–orbit coupling.", "The remaining notes are on the crystal's structure and ground state.", "Without spin–orbit coupling, a narrow gap in r²SCAN+rVV10 of a compound of Sb, Te, Hg or Tl can be too wide as well as too narrow.", "With spin–orbit coupling a gap in r²SCAN+rVV10 is usually too narrow, so it needn't be nearer the real one than the gap without."], "values": {"mean_charges_e": {"Tl": 0.5, "S": -0.99, "I": -0.53}, "charges_of_unlike_sites_e": {"Tl1": 0.53, "Tl2": 0.48, "Tl3": 0.5}, "mean_basin_volumes_Å3": {"Tl": 33.9, "S": 27.9, "I": 46.8}}, "structure": {"cell": {"a": 16.135, "b": 8.135, "c": 7.226, "beta": 106.59}, "sites": [["Tl", "4i", 0.1163, 0, 0.7485], ["Tl", "4i", 0.4121, 0, 0.2364], ["Tl", "8j", 0.099, 0.2711, 0.215], ["S", "2a", 0, 0, 0], ["S", "4h", 0, 0.2441, 0.5], ["I", "4i", 0.2472, 0, 0.4002]], "relaxed_in": "r²SCAN+rVV10", "starting_structure": "a calculated one from the Alexandria database"}, "ground_state": {"method": "r²SCAN+rVV10", "program": "our DFT code", "energy_above_hull_meV_per_atom": 73, "magnetic_order": "none"}, "run_times": {"this_property": ["Our DFT code, r²SCAN+rVV10 single point with Bader charges (13 atoms, 84 k-points): 25 s on 16 vCPUs (Intel Xeon)."]}}